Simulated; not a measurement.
{"series": "A molecule parts over two of the surface's atoms (the proton's relay: none; the surface: hydroxylated α-Al₂O₃(1-102), with 4.1 terminal OH and 4.1 bridging OH per nm²; the atoms to which its halves are drawn: Al and OH)", "what_changes": "the etchant", "about": "These values are gathered from the members' own records, and the series may have further members that aren't given here. A pair of members is compared in the methods that have both. The methods disagree on it if two put it in opposite orders, each by more than any stated margin, and it's otherwise too close to tell if one is within that margin. Signs are counted likewise. A percentage is null where the mean size is within the margin. Agreement between methods doesn't show that they're right.", "quantities": [{"quantity": "the largest rise on the whole way from the reactants to the products, any desorption included, in eV", "methods_and_checks": ["Plane-wave PAW DFT on slabs in VASP 6.6.1, with no zero-point terms. A learned potential proposed the structures, r²SCAN+rVV10 converged them, and any other method is a single point on those. This sort of step hasn't been checked against measurements. Where 17 saddles from the same search were set against experiments, mostly for small molecules on silicon and metals, r²SCAN+rVV10's energy from the gas was off by 0.38 eV on average (70% of their mean size), and too low in 16. These checks, and any counts of repeated searches, are from calculations in our DFT code, another code. The quickest 26 of 28 steps that were searched afresh in both codes had the same sort of outcome, though in one a search found only a part of the path. Their r²SCAN+rVV10 barriers and other energies differed by a mean 0.018 eV (under 2%), and by at most 0.05 eV but for two reaction energies (0.13 and 0.28 eV), whose searches probably found different products. The other 2 weren't compared. RPBE has no dispersion term, so can put a state that dispersion binds, as it does a large adsorbed molecule, far too high. The methods' agreement is therefore also counted without it."], "members": [{"member": "HCl", "note": "No saddle was found. In r²SCAN+rVV10 its surface after the step lies 0.33 eV above the lowest product found, so a better way to the gas may need up to that much less.", "r²SCAN+rVV10": 1.68, "HSE06-D3(BJ)": 1.58, "rev-vdW-DF2": 1.49, "RPBE": 0.92}, {"member": "HF", "note": "No saddle was found. In r²SCAN+rVV10 its surface after the step lies 0.29 eV above the lowest product found, so a better way to the gas may need up to that much less.", "r²SCAN+rVV10": 1.85, "HSE06-D3(BJ)": 1.73, "rev-vdW-DF2": 1.65, "RPBE": 1.04}, {"member": "HI", "note": "No saddle was found. In r²SCAN+rVV10 its surface after the step lies 0.30 eV above the lowest product found, so a better way to the gas may need up to that much less.", "r²SCAN+rVV10": 1.53, "HSE06-D3(BJ)": 1.44, "rev-vdW-DF2": 1.33, "RPBE": 0.82}], "agreement": {"margin": 0.03, "all methods but RPBE": {"on_each_member's_sign": {"agree": 3, "disagree": 0}, "on_each_pair's_order": {"agree": 3, "disagree": 0}}, "all methods": {"on_each_member's_sign": {"agree": 3, "disagree": 0}, "on_each_pair's_order": {"agree": 3, "disagree": 0}}, "HSE06-D3(BJ) against r²SCAN+rVV10": {"on_each_member's_sign": {"agree": 3, "disagree": 0}, "on_each_pair's_order": {"agree": 3, "disagree": 0}, "mean_difference": -0.103, "mean_absolute_difference_as_percent_of_the_mean_size": 6.1, "mean_absolute_difference_in_changes_between_members_as_percent_of_their_mean_size": 9.4}, "rev-vdW-DF2 against r²SCAN+rVV10": {"on_each_member's_sign": {"agree": 3, "disagree": 0}, "on_each_pair's_order": {"agree": 3, "disagree": 0}, "mean_difference": -0.197, "mean_absolute_difference_as_percent_of_the_mean_size": 11.7, "mean_absolute_difference_in_changes_between_members_as_percent_of_their_mean_size": 3.1}, "RPBE against r²SCAN+rVV10": {"on_each_member's_sign": {"agree": 3, "disagree": 0}, "on_each_pair's_order": {"agree": 3, "disagree": 0}, "mean_difference": -0.76, "mean_absolute_difference_as_percent_of_the_mean_size": 45.1, "mean_absolute_difference_in_changes_between_members_as_percent_of_their_mean_size": 31.2}}}, {"quantity": "the reaction energy, in eV", "methods_and_checks": ["Plane-wave PAW DFT on slabs in VASP 6.6.1, with no zero-point terms. A learned potential proposed the structures, r²SCAN+rVV10 converged them, and any other method is a single point on those. This sort of step hasn't been checked against measurements. Where 17 saddles from the same search were set against experiments, mostly for small molecules on silicon and metals, r²SCAN+rVV10's energy from the gas was off by 0.38 eV on average (70% of their mean size), and too low in 16. These checks, and any counts of repeated searches, are from calculations in our DFT code, another code. The quickest 26 of 28 steps that were searched afresh in both codes had the same sort of outcome, though in one a search found only a part of the path. Their r²SCAN+rVV10 barriers and other energies differed by a mean 0.018 eV (under 2%), and by at most 0.05 eV but for two reaction energies (0.13 and 0.28 eV), whose searches probably found different products. The other 2 weren't compared. RPBE has no dispersion term, so can put a state that dispersion binds, as it does a large adsorbed molecule, far too high. The methods' agreement is therefore also counted without it."], "members": [{"member": "HCl", "note": "It's to the lowest product found, which is at another bond or site than the path. The path's own is -0.01 eV in r²SCAN+rVV10.", "r²SCAN+rVV10": -0.34, "HSE06-D3(BJ)": -0.47, "rev-vdW-DF2": -0.31, "RPBE": -0.28}, {"member": "HF", "note": "It's to the lowest product found, which is at another bond or site than the path. The path's own is -0.27 eV in r²SCAN+rVV10.", "r²SCAN+rVV10": -0.56, "HSE06-D3(BJ)": -0.52, "rev-vdW-DF2": -0.51, "RPBE": -0.61}, {"member": "HI", "note": "It's to the lowest product found, which is at another bond or site than the path. The path's own is +0.04 eV in r²SCAN+rVV10.", "r²SCAN+rVV10": -0.26, "HSE06-D3(BJ)": -0.55, "rev-vdW-DF2": -0.23, "RPBE": -0.12}], "agreement": {"margin": 0.03, "all methods but RPBE": {"on_each_member's_sign": {"agree": 3, "disagree": 0}, "on_each_pair's_order": {"agree": 1, "disagree": 1, "too_close_to_tell": 1}}, "all methods": {"on_each_member's_sign": {"agree": 3, "disagree": 0}, "on_each_pair's_order": {"agree": 1, "disagree": 1, "too_close_to_tell": 1}}, "HSE06-D3(BJ) against r²SCAN+rVV10": {"on_each_member's_sign": {"agree": 3, "disagree": 0}, "on_each_pair's_order": {"agree": 1, "disagree": 1, "too_close_to_tell": 1}, "mean_difference": -0.127, "mean_absolute_difference_as_percent_of_the_mean_size": 39.7, "mean_absolute_difference_in_changes_between_members_as_percent_of_their_mean_size": 110.0}, "rev-vdW-DF2 against r²SCAN+rVV10": {"on_each_member's_sign": {"agree": 3, "disagree": 0}, "on_each_pair's_order": {"agree": 3, "disagree": 0}, "mean_difference": 0.0367, "mean_absolute_difference_as_percent_of_the_mean_size": 9.5, "mean_absolute_difference_in_changes_between_members_as_percent_of_their_mean_size": 6.7}, "RPBE against r²SCAN+rVV10": {"on_each_member's_sign": {"agree": 3, "disagree": 0}, "on_each_pair's_order": {"agree": 3, "disagree": 0}, "mean_difference": 0.05, "mean_absolute_difference_as_percent_of_the_mean_size": 21.6, "mean_absolute_difference_in_changes_between_members_as_percent_of_their_mean_size": 63.3}}}]}